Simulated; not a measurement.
{"formula": "Y2Au4ZnGa3", "space_group": "P-4m2", "property": "plasma frequency and Fermi velocity", "method": {"name": "r²SCAN", "program": "The DFT code and BoltzTraP2 26.3.1", "known_error": "In our tests on 28 metals, its plasma frequencies missed the measured ones by 13% in the median and were mostly too high, most of all in the magnets Fe and FeSn, at 1.7 and 2.6 times the measured."}, "notes": ["BoltzTraP2 interpolated the bands from 1672 irreducible k-points. The sums over the Fermi surface are at 300 K, without spin–orbit coupling. The plasma frequency is Drude's, unscreened. All electrons are taken to have one mean free path λ, which isn't calculated. Correlations that make electrons heavier are left out."], "values": {"plasma_frequency_eV": 5.18, "rms_fermi_velocity_1e5_m_per_s": 6.8, "resistivity_times_mean_free_path_1e-16_ohm_m2": 13.3, "lowest_plasma_frequency_eV": 4.15, "highest_plasma_frequency_eV": 5.62, "resistivity_times_mean_free_path_along_best_axis_1e-16_ohm_m2": 11.2, "resistivity_times_mean_free_path_along_worst_axis_1e-16_ohm_m2": 20.9}, "structure": {"cell": {"a": 4.299, "c": 10.556}, "sites": [["Y", "2g", 0, 0.5, 0.2518], ["Au", "1a", 0, 0, 0], ["Au", "1b", 0.5, 0.5, 0], ["Au", "2g", 0, 0.5, 0.6336], ["Zn", "1c", 0.5, 0.5, 0.5], ["Ga", "1d", 0, 0, 0.5], ["Ga", "2g", 0, 0.5, 0.8653]], "relaxed_in": "r²SCAN", "starting_structure": "a calculated one from the Alexandria database"}, "ground_state": {"method": "r²SCAN", "program": "dft", "energy_above_hull_meV_per_atom": 15, "magnetic_order": "none"}, "notes_on_the_results": {"notes": ["The plasma frequency is 5.62 eV in the ab plane and 4.15 along c, with a root mean square of 5.18. On their own k-mesh, these sums have 0.43 states per eV and atom at the Fermi level.", "The resistivity times λ is 11.2 × 10⁻¹⁶ Ω m² in the ab plane and 20.9 along c, with a harmonic mean of 13.3."]}, "run_times": {"this_property": ["r²SCAN single point with band energies (10 atoms, 256 k-points, bands at 50 k-points): 32 s on 4 vCPUs (AMD EPYC).", "r²SCAN single point with band energies, 9 runs (10 atoms, 256 k-points): from 15 s (bands at 115 k-points) to 38 s (bands at 836 k-points) on 16 vCPUs (AMD EPYC), summing to 4.5 min.", "BoltzTraP2, band interpolation and Boltzmann transport, 5 runs (10 atoms, 7 bands): from 6 s (50 irreducible k-points) to 23 s (1,672 irreducible k-points) on 4 vCPUs (AMD EPYC), summing to 51 s.", "Together these used 78 vCPU-minutes."]}}